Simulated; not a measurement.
{"formula": "AgRuO3", "space_group": "Pmmm", "property": "orbital make-up of the electronic states", "method": {"name": "r²SCAN, with Löwdin's projections of the states", "program": "our DFT code", "known_error": "In our tests on 61 crystals, our DFT code and VASP agreed within 0.05 eV on a centre and 1 point on a share nine times in ten, but another choice of orbitals often changes a share by 10 to 60% of itself, and typically moves a centre by 0.1 eV, or by 0.3 for an early metal's d and 0.7 for a metal's p."}, "notes": ["Our DFT code projects the states on free atoms' orbitals, made orthogonal by Löwdin's method, and our own script averages over energy, so counts and shares are approximate.", "A shell's centre is the mean energy of the middle 80% of its filled states, over all its element's atoms, and its marks are the means around their 10% and 90% points. Its count includes its share of the bonds, so a formally empty shell has one too.", "What a shell has below the lowest energy that is counted, as in the 2s bands of N, O and F, is left out, so its count can be short.", "Energies are from the Fermi level, and states are counted down to −12 eV. A shell may have gaps between its marks, so its centre is a mean and needn't be a level. Weight in a distant band can pull a mark far out, and the centre too.", "Densities of states are of both spins, and are converged to about 5%, except beside narrow peaks and in dips. Those at the Fermi level are averaged over about 0.1 eV, so beside a steep edge they take in its tail.", "The rest of the states lies in shells that aren't named, such as most elements' outer s, or in no orbital, as between the atoms. Most metals' empty p shells aren't projected on, so their neighbours' counts and shares take in part of that weight.", "The remaining notes are on the crystal's structure and ground state.", "Without a U, r²SCAN can turn an insulating oxide or halide with moments into a metal.", "r²SCAN can give a metal moments that are too large, or that the real one lacks, and can choose the wrong order."], "caution": "The crystal's structure or ground state is in some doubt; see the notes after the results.", "structure": {"cell": {"a": 3.056, "b": 3.669, "c": 5.344}, "sites": [["Ag", "1a", 0, 0, 0], ["Ru", "1h", 0.5, 0.5, 0.5], ["O", "1d", 0.5, 0, 0.5], ["O", "2r", 0, 0.5, 0.2542]], "relaxed_in": "r²SCAN", "starting_structure": "a calculated one from the Alexandria database"}, "values": {"filled_shells": {"Ag 4d": {"electrons_per_atom": 9.7, "centre_eV": -3.33, "lower_mark_eV": -5.2, "upper_mark_eV": -1.9}, "Ru 4d": {"electrons_per_atom": 5.8, "centre_eV": -4.01, "lower_mark_eV": -7.4, "upper_mark_eV": -0.5}, "O 2p": {"electrons_per_atom": 4.8, "centre_eV": -4.5, "lower_mark_eV": -7.0, "upper_mark_eV": -1.5}}, "states_at_the_fermi_level_per_eV_per_atom": 0.46, "mean_states_per_eV_per_atom_in_ranges_from_the_fermi_level": {"−1.5 to 0 eV": 0.51, "−0.3 to 0 eV": 0.5, "0 to 0.3 eV": 0.41, "0 to 1.5 eV": 0.4}, "shares_at_the_fermi_level_percent": {"Ru 4d": 44, "O 2p": 38, "Ag 4d": 14, "the rest": 4}, "states_at_the_fermi_level_per_eV_per_atom_of_its_element": {"Ag 4d": 0.31, "Ru 4d": 1.02, "O 2p": 0.3}}, "ground_state": {"method": "r²SCAN", "program": "our DFT code", "energy_above_hull_meV_per_atom": 14, "magnetic_order": "antiferromagnetic"}, "notes_on_the_results": {"notes": ["Within 1.5 eV of the Fermi level the density of states, per eV and atom and averaged over about 0.1 eV, is highest (0.59) at −1.10 eV. Within 1.5 eV of the Fermi level it is lowest (0.17) at the upper end of that range.", "The remaining notes are on the crystal's structure and ground state.", "The crystal lies 14 meV per atom above another structure of this formula, one from our own calculations in space group R-3c.", "The ground state leaves out spin–orbit coupling, which is strong on Ru, and can change or remove the moments, and with them the order and any gap."]}, "run_times": {"this_property": ["Our DFT code, r²SCAN single point with density of states (10 atoms, 448 k-points, 2,352-point k-mesh for the density of states, spin-polarised): 44 s on 16 vCPUs (Intel Xeon)."]}}